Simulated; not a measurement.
{"formula": "BaAg2PdF6", "space_group": "C2/m", "property": "point defect", "of": {"defect": "interstitial F"}, "method": {"name": "r²SCAN supercell at one k-point, searched from several starting structures in PBEsol, corrected for its size, and set against HSE06's band edges", "program": "VASP 6.6.1, with our DFT code for the band edges and the permittivity, and pydefect 0.10.1 for the correction", "known_error": "This sort of defect wasn't checked systematically, but donors' levels deeper than 0.1 eV were 0.4 eV from measured ones on average, and anion vacancies' 0.6 eV, and localised holes were up to 0.8 eV too deep; formation energies were 0.5 eV off for Schottky and Frenkel pairs, nearly all in halides, and a like calculation of neutral oxygen vacancies was 0.8 eV off."}, "notes": ["Charges from +1 to −1 were calculated, in a supercell of 60 atoms whose images lie 9.9 Å apart. There, at one mean-value k-point, away from Γ, VASP relaxed nine defect structures with PBEsol, and then, with r²SCAN, the best at each charge that the defect held. A relaxation stops, often at its first step in the second functional, once it is predicted to gain under 4 meV more in the first or 8 meV in the second, and that gain is counted. One that runs out of steps may have up to 50 meV left. The size correction (after Kumagai and Oba) uses a static permittivity of 6.7 to 9.4 by axis.", "Only its likeliest places were calculated, so a lower one may have been missed. Only the nearest neighbours are listed, so longer bonds may be left out. In such a compound of Pd, HSE06's gap may be too wide as well as too narrow, and the levels' depths err with it. The edges' error also passes into the formation energies of charged states, and of those with a shallow or localised carrier.", "The remaining notes are on the crystal's structure and ground state.", "r²SCAN puts Cu's and Ag's filled d levels too high, so such a compound's gap is typically 1 to 2 eV too narrow, and can close."], "caution": "Some of these results are doubtful; see the notes after them.", "structure": {"cell": {"a": 9.145, "b": 5.772, "c": 6.689, "beta": 114.13}, "sites": [["Ag", "4i", 0.213, 0, 0.6998], ["Ba", "2a", 0, 0, 0], ["Pd", "2d", 0, 0.5, 0.5], ["F", "4e", 0.25, 0.25, 0], ["F", "8j", 0.0815, 0.2552, 0.3659]], "relaxed_in": "r²SCAN", "starting_structure": "a calculated one from the Alexandria database"}, "values": {"host_band_gap_eV": 3.29, "stable_charges": [0, -1], "further_charges_may_be_stable": true, "transition_levels": [{"charges": "0/-1", "above_valence_band_eV": 1.33, "below_conduction_band_eV": 1.96, "kind": "hole localised at the defect"}], "formation_energy_with_fermi_level_at_valence_band_top_eV": {"0": 0.19, "-1": 1.52}, "formation_energy_with_fermi_level_in_mid_gap_eV": -0.12, "growth_for_these_energies": {"favours_the_defect": "most", "chemical_potentials_from_elements_at_0_K_eV": {"F": -1.99}, "in_equilibrium_with": ["the phases into which the crystal would decompose, in its place", "solid AgF from our own calculations", "solid Ag₂PdF₄ (structure by analogy)", "solid Ba₂PdF₆ from the Materials Project", "solid BaPdF₆ (structure by analogy)"]}, "opposite_growth": {"chemical_potentials_from_elements_at_0_K_eV": {"F": -2.01}, "in_equilibrium_with": ["the phases into which the crystal would decompose, in its place", "solid AgF from our own calculations", "solid Ag₅F₄ from our own calculations"], "adds_to_formation_energy_eV": 0.02}, "unpaired_electrons": {"0": 1, "-1": 0}, "capture_of_a_carrier": {"charge_before": 0, "captures": "electron", "zero_phonon_line_eV": 1.96, "relaxation_energy_eV": 1.0, "mean_phonon_energy_meV": 39, "huang_rhys_factor": 25.3, "classical_barrier_to_nonradiative_capture_eV": 0.23, "emission_peak_if_radiative_eV": 0.96, "emission_width_at_300_K_eV": 0.58}}, "ground_state": {"method": "r²SCAN", "program": "our DFT code", "energy_above_hull_meV_per_atom": 66, "magnetic_order": "none"}, "notes_on_the_results": {"notes": ["Aligned by the mean electrostatic potential, HSE06's valence-band top lies 0.98 eV below r²SCAN's, and its conduction-band bottom 0.90 eV above r²SCAN's, whose gap is 1.41 eV with the supercell's settings. Unless it is said below, a deep level stays put while those edges move, so its depth changes by that edge's shift.", "At the level (0/−1) the hole is localised on a single Ag (one with 6 F neighbours). Its energy is taken from the orbital that it empties, in the distorted cell with that orbital filled, since r²SCAN would spread it out, and moves with the valence-band top from r²SCAN to HSE06. It isn't known whether the defect can turn positive, since no starting structure put a second hole into the first one's distortion.", "At a charge of −1, it has 2 Ag at 2.41 Å, 2 Ba at 2.63 Å and 8 F at 2.84 to 2.93 Å. At a charge of 0 the defect has the localised hole. 71% of its orbital is on one Ag, with 16% in all on two F nearby. The Ag's 6 bonds to F, of 2.34 to 2.56 Å, change by between −0.25 and +0.01 Å.", "These energies put the crystal 66 meV per atom above its competing phases of other formulas, so it is taken as level with them, which narrows the chemical potentials' range or fixes them. From its element at 0 K, whatever else that would form, it costs 1.99 eV less.", "At a charge of 0 the defect can capture an electron from the conduction-band bottom, which frees 1.96 eV. The atoms then move, by 3.5 amu^½ Å in mass-weighted distance, and give 1.00 eV to phonons, so the emission peaks at 0.96 eV. Of that relaxation, 0.36 eV is the correction for the cell's size, mostly for the ions' polarisation beyond it. The motion and its forces are only those within the cell. By the forces that set off that motion, the phonons' mean energy is 39 meV, and so the Huang–Rhys factor is 25. That makes the band 0.47 eV wide at half its height in the cold, and 0.58 eV at 300 K. The two states' parabolas cross 0.23 eV up, which is the classical barrier to capture without light. Any error in HSE06's gap passes into these energies. Stiff modes rule the phonons' mean energy, so the Huang–Rhys factor is a lower bound. The electron is taken from its band's edge, though by this method it first traps itself in this crystal, by perhaps 1.06 eV, which would lower the zero-phonon line by as much. In our tests in GaN, this method's emission peaks were 0.15 to 0.9 eV too low.", "Not every starting structure settled in the search for a distortion that traps a hole at a charge of −1, so a lower state at a charge of 0 may have been missed.", "By this method a hole also traps itself in the perfect crystal, by at least 0.83 eV, so no more than the rest of its depth binds it to the defect.", "F₂ is taken as no richer than at 1000 K and 1 bar, and all else is at 0 K. With the Fermi level less than 1.77 eV below the conduction-band bottom its energy is below zero, so it would form until it had pushed the Fermi level back. No growth is in equilibrium with so unstable a crystal. Its own atoms' chemical potentials are on average 0.07 eV higher than those that are used, and one element's may be many times that, which would shift the formation energies, but not the levels."]}, "run_times": {"this_property": ["Our DFT code, r²SCAN single point (10 atoms, 60 k-points): 12 s on 4 vCPUs (Intel Xeon).", "Our DFT code, HSE06 single point with band energies (10 atoms, 60 k-points, bands at 3 k-points): 2.1 min on 16 vCPUs (Intel Xeon).", "Our DFT code, r²SCAN single point with band energies (10 atoms, 144 k-points, bands at 4 k-points): 13 s on 4 vCPUs (Intel Xeon).", "Our DFT code, r²SCAN DFPT Γ-point phonons, permittivity and Born charges with their ground state (10 atoms, 96 k-points, further k-points of its own for the field's response): 77 s on 16 vCPUs (Intel Xeon).", "pydefect, finite-size charge corrections, 20 runs: 1 to 3 s each on 4 vCPUs, summing to 42 s.", "Its runs, timed or not, include those on the perfect crystal, and any on an element, but not those behind its hull of competing phases."]}}